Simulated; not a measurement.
{"formula": "InSb2Se3", "space_group": "P-3m1", "property": "Raman spectrum", "method": {"name": "harmonic modes at Γ, from force constants by displacements in r²SCAN+rVV10", "program": "The DFT code, with our own scripts for the modes and their symmetries", "known_error": "In our tests on 8 metals, half of 23 measured Raman lines were met within 2.1%, but three were 13 to 15% off."}, "notes": ["Only a few kinds of bond are examined in naming a mode's motion, so it may also stretch others.", "The lines' areas aren't calculated.", "The k-points can move a metal's low modes far: in our tests a denser mesh raised one by half in one metal, and made a large imaginary one real in another.", "The values leave out spin–orbit coupling.", "The remaining notes are on the crystal's structure and ground state.", "The ground state's two gaps alone don't show whether spin–orbit coupling has inverted the bands."], "caution": "Some of these results are doubtful; see the notes after them.", "values": {"lines_allowed_by_symmetry": 12, "strongest_line_cm-1": null, "strongest_line_percent_of_area": null, "strongest_line_efficiency_1e-9_per_cm_per_sr": null, "total_efficiency_1e-9_per_cm_per_sr": null, "lines": [{"frequency_cm-1": 16, "symmetry": "Eg", "kinetic_energy_and_motion": "Se 43%, Sb 31%, In 25%"}, {"frequency_cm-1": 24, "symmetry": "A1g", "kinetic_energy_and_motion": "Se 50%, Sb 27%, In 23%"}, {"frequency_cm-1": 40, "symmetry": "Eg", "kinetic_energy_and_motion": "Se 48%, In 36%, Sb 16%"}, {"frequency_cm-1": 71, "symmetry": "Eg", "kinetic_energy_and_motion": "Se 58%, Sb 42%; stretches Sb–Se"}, {"frequency_cm-1": 83, "symmetry": "A1g", "kinetic_energy_and_motion": "Se 51%, In 27%, Sb 22%"}, {"frequency_cm-1": 137, "symmetry": "Eg", "kinetic_energy_and_motion": "Se 90%; stretches Sb–Se"}, {"frequency_cm-1": 159, "symmetry": "A1g", "kinetic_energy_and_motion": "Se 96%; stretches In–Se and Sb–Se"}, {"frequency_cm-1": 168, "symmetry": "Eg", "kinetic_energy_and_motion": "Sb 100%"}, {"frequency_cm-1": 169, "symmetry": "Eg", "kinetic_energy_and_motion": "Se 61%, In 38%; stretches In–Se"}, {"frequency_cm-1": 197, "symmetry": "A1g", "kinetic_energy_and_motion": "Se 53%, In 40%; stretches In–Se"}, {"frequency_cm-1": 201, "symmetry": "A1g", "kinetic_energy_and_motion": "Sb 50%, Se 43%; stretches Sb–Se"}, {"frequency_cm-1": 206, "symmetry": "A1g", "kinetic_energy_and_motion": "Sb 94%"}], "optical_modes_by_where_symmetry_allows_them": {"Raman": "6A1g + 6Eg", "infrared": "5A2u + 5Eu"}}, "structure": {"cell": {"a": 4.046, "c": 23.286}, "sites": [["In", "2c", 0, 0, 0.1202], ["Sb", "2d", "1/3", "2/3", 0.2771], ["Sb", "2d", "1/3", "2/3", 0.5349], ["Se", "2c", 0, 0, 0.3428], ["Se", "2d", "1/3", "2/3", 0.0649], ["Se", "2d", "1/3", "2/3", 0.8024]], "relaxed_in": "r²SCAN+rVV10", "starting_structure": "a calculated one, made by putting other elements into a structure from the Materials Project or the Crystallography Open Database and relaxing it with the learned potential PET-OMat"}, "ground_state": {"method": "r²SCAN+rVV10", "program": "dft", "energy_above_hull_meV_per_atom": 26, "magnetic_order": "none"}, "notes_on_the_results": {"notes": ["In r²SCAN+rVV10 the crystal has no gap, so any laser would be in resonance.", "The lowest frequency is too near zero to tell whether the crystal would distort, since for such a vibration a real one under 20 cm⁻¹ can't be told from an imaginary one.", "In its harmonic spectrum, by frozen waves, a mode at Γ or on the zone's boundary is too soft, beside the calculation's noise, to be sure of its frequency or that it's real.", "The remaining notes are on the crystal's structure and ground state.", "The ground state's bands, in r²SCAN+rVV10, touch or overlap only slightly, and that functional can close a real gap."]}, "run_times": {"this_property": ["r²SCAN+rVV10 finite-difference Γ-point phonons with their ground state (12 atoms, 288 k-points): 10 min on 16 vCPUs (AMD EPYC)."]}}